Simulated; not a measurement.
{"formula": "Tl2Gd3Cu5S8", "space_group": "Cm", "property": "electric field gradients and quadrupole couplings", "method": {"name": "r²SCAN", "program": "dft", "known_error": "In our tests on 74 crystals, none a known magnet or with a U, 83 quadrupole couplings lay typically 10% from the measured ones, but small ones can be far off, and in four salts with nearly degenerate d orbitals Fe's Mössbauer splittings were mostly 1.6 to 3 times too large."}, "notes": ["The gradients are for atoms at rest. Vzz is the tensor's principal value of largest size. A coupling is the size of eQVzz/h, for the isotope's tabulated quadrupole moment Q (Stone, IAEA, INDC(NDS)-0833, 2021). A site's number counts its element's sites in the structure's order.", "Spin–orbit coupling is left out, which can move the gradients at and beside Tl and Gd. In our tests it moved some heavy elements' by next to nothing, and Bi's in Bi₂Se₃ by over half.", "The gradient at Gd1, Gd2 and Gd3 is less sure than the known error says: in our tests on three metals, Gd's was 0.4 to 1.6 times the measured one.", "We haven't compared a gradient at Tl1 and Tl2 with measurement, so the known error doesn't cover it.", "The gradients are those of the magnetic state, whose order, uneven filling of the orbitals or slight distortion can give a site a gradient or an asymmetry that the structure's symmetry forbids. Where it makes a site's atoms differ, the largest is given. An NQR line leaves out the hyperfine field of that order, which would split it.", "The remaining notes are on the crystal's structure and ground state.", "The gap in r²SCAN is typically 20 to 30% too narrow, by our tests.", "r²SCAN can choose the wrong magnetic order, or give one to a crystal that really has none."], "caution": "Some of these results are doubtful; see the notes after them.", "values": {"sites": {"Tl1": {"Vzz_1e21_V_per_m2": -10.5, "asymmetry": 0.47}, "Tl2": {"Vzz_1e21_V_per_m2": -4.55, "asymmetry": 0.42}, "Gd1": {"Vzz_1e21_V_per_m2": -4.74, "asymmetry": 0.61, "isotope": "155Gd", "quadrupole_coupling_size_MHz": 146, "highest_NQR_line_MHz": 77.1}, "Gd2": {"Vzz_1e21_V_per_m2": -3.71, "asymmetry": 0.21, "isotope": "155Gd", "quadrupole_coupling_size_MHz": 114, "highest_NQR_line_MHz": 57.4}, "Gd3": {"Vzz_1e21_V_per_m2": -3.82, "asymmetry": 0.63, "isotope": "155Gd", "quadrupole_coupling_size_MHz": 117, "highest_NQR_line_MHz": 62.3}, "Cu1": {"Vzz_1e21_V_per_m2": 1.67, "asymmetry": 0.57, "Vzz_axis": "at 65° to its shortest bond (to S)", "isotope": "63Cu", "quadrupole_coupling_size_MHz": 8.88, "highest_NQR_line_MHz": 4.67}, "Cu2": {"Vzz_1e21_V_per_m2": 3.73, "asymmetry": 0.83, "Vzz_axis": "along c (towards a neighbouring S)", "isotope": "63Cu", "quadrupole_coupling_size_MHz": 19.9, "highest_NQR_line_MHz": 11.0}, "Cu3": {"Vzz_1e21_V_per_m2": 8.79, "asymmetry": 0.22, "Vzz_axis": "at 79° to its shortest bond (to S)", "isotope": "63Cu", "quadrupole_coupling_size_MHz": 46.8, "highest_NQR_line_MHz": 23.6}, "Cu4": {"Vzz_1e21_V_per_m2": -1.5, "asymmetry": 0.49, "Vzz_axis": "along b", "isotope": "63Cu", "quadrupole_coupling_size_MHz": 7.97, "highest_NQR_line_MHz": 4.14}, "Cu5": {"Vzz_1e21_V_per_m2": 9.42, "asymmetry": 0.02, "Vzz_axis": "along c", "isotope": "63Cu", "quadrupole_coupling_size_MHz": 50.1, "highest_NQR_line_MHz": 25.0}, "S1": {"Vzz_1e21_V_per_m2": -5.52, "asymmetry": 0.65, "isotope": "33S", "quadrupole_coupling_size_MHz": 9.26, "highest_NQR_line_MHz": 4.95}, "S2": {"Vzz_1e21_V_per_m2": -5.21, "asymmetry": 0.84, "isotope": "33S", "quadrupole_coupling_size_MHz": 8.75, "highest_NQR_line_MHz": 4.86}, "S3": {"Vzz_1e21_V_per_m2": 4.72, "asymmetry": 0.69, "isotope": "33S", "quadrupole_coupling_size_MHz": 7.93, "highest_NQR_line_MHz": 4.27}, "S4": {"Vzz_1e21_V_per_m2": -4.83, "asymmetry": 0.24, "isotope": "33S", "quadrupole_coupling_size_MHz": 8.11, "highest_NQR_line_MHz": 4.09}, "S5": {"Vzz_1e21_V_per_m2": 9.11, "asymmetry": 0.54, "isotope": "33S", "quadrupole_coupling_size_MHz": 15.3, "highest_NQR_line_MHz": 8.01}, "S6": {"Vzz_1e21_V_per_m2": 7.31, "asymmetry": 0.66, "isotope": "33S", "quadrupole_coupling_size_MHz": 12.3, "highest_NQR_line_MHz": 6.57}, "S7": {"Vzz_1e21_V_per_m2": 5.7, "asymmetry": 0.9, "isotope": "33S", "quadrupole_coupling_size_MHz": 9.56, "highest_NQR_line_MHz": 5.39}, "S8": {"Vzz_1e21_V_per_m2": 4.39, "asymmetry": 0.61, "isotope": "33S", "quadrupole_coupling_size_MHz": 7.37, "highest_NQR_line_MHz": 3.91}}}, "structure": {"cell": {"a": 13.824, "b": 3.942, "c": 14.747, "beta": 111.53}, "sites": [["Tl", "2a", 0, 0, 0], ["Tl", "2a", 0.3673, 0, 0.5791], ["Gd", "2a", 0.0288, 0, 0.3997], ["Gd", "2a", 0.1921, 0, 0.7775], ["Gd", "2a", 0.324, 0, 0.1673], ["Cu", "2a", 0.5772, 0, 0.2429], ["Cu", "2a", 0.6525, 0, 0.5842], ["Cu", "2a", 0.7169, 0, 0.9568], ["Cu", "2a", 0.7761, 0, 0.3258], ["Cu", "2a", 0.9761, 0, 0.7918], ["S", "2a", 0.0599, 0, 0.5895], ["S", "2a", 0.3057, 0, 0.9772], ["S", "2a", 0.3738, 0, 0.3657], ["S", "2a", 0.5653, 0, 0.8221], ["S", "2a", 0.6717, 0, 0.4221], ["S", "2a", 0.6825, 0, 0.1492], ["S", "2a", 0.8012, 0, 0.7302], ["S", "2a", 0.9797, 0, 0.2003]], "relaxed_in": "r²SCAN", "starting_structure": "a guess, made by putting other elements into another crystal's structure, and relaxing or resizing it with learned potentials"}, "ground_state": {"method": "r²SCAN", "program": "dft", "energy_above_hull_meV_per_atom": 4, "magnetic_order": "antiferromagnetic", "kind_of_order_is_decided_in_this_method": false}, "notes_on_the_results": {"notes": ["By Löwdin's projections, Cu2's d orbitals hold 9.78 electrons, and dxy + dx²−y² − (dxz + dyz)/2 − dz² is +0.02, with z along the axis of Vzz; Cu3's d orbitals hold 9.78 electrons, and dxy + dx²−y² − (dxz + dyz)/2 − dz² is −0.02, with z along the axis of Vzz; Cu5's d orbitals hold 9.77 electrons, and dxy + dx²−y² − (dxz + dyz)/2 − dz² is −0.03, with z along the axis of Vzz. These counts move charge from anions to cations, so they compare only between sites with like neighbours, and to about 0.03 electron. A positive imbalance makes Vzz more positive, but uneven p orbitals, which aren't counted, often outweigh it.", "Where the asymmetry is near 1, Vzz's sign and axis say little.", "The remaining notes are on the crystal's structure and ground state.", "The magnetic order is undecided, since the lowest states are too close to rank with confidence.", "The gap depends on the order: in r²SCAN and on the same k-points, another state, with a net moment of 7.0 μB per formula unit, has a gap that is 0.17 eV narrower."]}, "run_times": {"this_property": ["r²SCAN single point with electric field gradients (36 atoms, 72 k-points, spin-polarised): 6.7 min on 16 vCPUs (Intel Xeon).", "r²SCAN single point (36 atoms, 72 k-points, spin-polarised): 8.3 min on 16 vCPUs (Intel Xeon).", "Together these used 4.0 vCPU-hours."]}}